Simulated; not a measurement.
{"formula": "SrIr2SiAs", "space_group": "I4mm", "property": "plasma frequency and Fermi velocity", "method": {"name": "r²SCAN", "program": "The DFT code and BoltzTraP2 26.3.1", "known_error": "In our tests on 28 metals, its plasma frequencies missed the measured ones by 13% in the median and were mostly too high, most of all in the magnets Fe and FeSn, at 1.7 and 2.6 times the measured."}, "notes": ["BoltzTraP2 interpolated the bands from 210 irreducible k-points. The sums over the Fermi surface are at 300 K, without spin–orbit coupling. The plasma frequency is Drude's, unscreened. All electrons are taken to have one mean free path λ, which isn't calculated. Correlations that make electrons heavier are left out."], "values": {"plasma_frequency_eV": 3.58, "rms_fermi_velocity_1e5_m_per_s": 5.73, "resistivity_times_mean_free_path_1e-16_ohm_m2": 22.5, "lowest_plasma_frequency_eV": 3.23, "highest_plasma_frequency_eV": 4.19, "resistivity_times_mean_free_path_along_best_axis_1e-16_ohm_m2": 17.5, "resistivity_times_mean_free_path_along_worst_axis_1e-16_ohm_m2": 26.1}, "structure": {"cell": {"a": 4.126, "c": 10.864}, "sites": [["Sr", "2a", 0, 0, 0], ["Ir", "4b", 0, 0.5, 0.2461], ["Si", "2a", 0, 0, 0.6388], ["As", "2a", 0, 0, 0.3761]], "relaxed_in": "r²SCAN", "starting_structure": "a calculated one from the Open Quantum Materials Database"}, "ground_state": {"method": "r²SCAN", "program": "dft", "energy_above_hull_meV_per_atom": 53, "magnetic_order": "none"}, "notes_on_the_results": {"notes": ["The plasma frequency is 3.23 eV in the ab plane and 4.19 along c, with a root mean square of 3.58. On their own k-mesh, these sums have 0.28 states per eV and atom at the Fermi level.", "The resistivity times λ is 26.1 × 10⁻¹⁶ Ω m² in the ab plane and 17.5 along c, with a harmonic mean of 22.5."]}, "run_times": {"this_property": ["r²SCAN single point with band energies, 3 runs (5 atoms, 512 k-points): from 14 s (bands at 89 k-points) to 32 s (bands at 320 k-points) on 4 vCPUs (AMD EPYC), summing to 66 s.", "BoltzTraP2, band interpolation and Boltzmann transport, 2 runs (5 atoms, 3 bands): 4 s (89 irreducible k-points) and 4 s (210 irreducible k-points) on 4 vCPUs (AMD EPYC).", "Together these used 4.9 vCPU-minutes."]}}